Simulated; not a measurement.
{"formula": "Sr5IrSnN2", "space_group": "P4/mmm", "property": "electric field gradients and quadrupole couplings", "method": {"name": "r²SCAN+rVV10", "program": "dft", "known_error": "These runs use the DFT code's usual PAW data, as the ground state did."}, "notes": ["The gradients are for atoms at rest. Vzz is the tensor's principal value of largest size. A coupling is the size of eQVzz/h, for the isotope's tabulated quadrupole moment Q (Stone, IAEA, INDC(NDS)-0833, 2021). A site's number counts its element's sites in the structure's order.", "Spin–orbit coupling is left out, which can move the gradients at and beside Ir and Sn. In our tests it moved some heavy elements' by next to nothing, and Bi's in Bi₂Se₃ by over half.", "The gradients are those of the magnetic state, whose order, uneven filling of the orbitals or slight distortion can give a site a gradient or an asymmetry that the structure's symmetry forbids. Where it makes a site's atoms differ, the largest is given. An NQR line leaves out the hyperfine field of that order, which would split it.", "The gradient at Ir depends on how its open d shell is filled, which spin–orbit coupling, left out here, can change. In our tests on four salts of Fe with nearly degenerate d orbitals, the splittings were mostly 1.6 to 3 times too large.", "The remaining notes are on the crystal's structure and ground state.", "The magnetic orders were compared without spin–orbit coupling, which is strong on Ir, and can change which is lowest.", "r²SCAN+rVV10 can give a metal moments that are too large, or that the real one lacks, and can choose the wrong order."], "caution": "Some of these results are doubtful; see the notes after them.", "values": {"sites": {"Sr1": {"Vzz_1e21_V_per_m2": -15.3, "asymmetry": 0.0, "isotope": "87Sr", "quadrupole_coupling_size_MHz": 113, "highest_NQR_line_MHz": 18.8}, "Sr2": {"Vzz_1e21_V_per_m2": -13.6, "asymmetry": 0.18, "isotope": "87Sr", "quadrupole_coupling_size_MHz": 100, "highest_NQR_line_MHz": 16.6}, "Ir": {"Vzz_1e21_V_per_m2": -71.6, "asymmetry": 0.0, "Vzz_axis": "along c (towards a neighbouring N)", "isotope": "191Ir", "quadrupole_coupling_size_MHz": 1414, "highest_NQR_line_MHz": 707}, "Sn": {"Vzz_1e21_V_per_m2": 4.16, "asymmetry": 0.0}, "N": {"Vzz_1e21_V_per_m2": -2.78, "asymmetry": 0.0, "isotope": "14N", "quadrupole_coupling_size_MHz": 1.37, "highest_NQR_line_MHz": 1.03}}}, "structure": {"cell": {"a": 5.279, "c": 8.908}, "sites": [["Sr", "1a", 0, 0, 0], ["Sr", "4i", 0, 0.5, 0.2838], ["Ir", "1b", 0, 0, 0.5], ["Sn", "1c", 0.5, 0.5, 0], ["N", "2g", 0, 0, 0.2838]], "relaxed_in": "r²SCAN+rVV10", "starting_structure": "a calculated one from the Alexandria database"}, "ground_state": {"method": "r²SCAN+rVV10", "program": "dft", "energy_above_hull_meV_per_atom": 15, "magnetic_order": "antiferromagnetic"}, "notes_on_the_results": {"notes": ["By Löwdin's projections in the DFT code, Ir's d orbitals hold 7.71 electrons, and dxy + dx²−y² − (dxz + dyz)/2 − dz² is +0.90, with z along the axis of Vzz. These counts move charge from anions to cations, so they compare only between sites with like neighbours, and to about 0.03 electron. A positive imbalance makes Vzz more positive, but uneven p orbitals, which aren't counted, often outweigh it.", "The gradient at Ir is less sure than the known error says.", "At Sr1, Sr2, Sn and N, a coarser mesh of k-points may change the gradient by up to a quarter, or by 0.04 × 10²¹ V/m² where it is small."]}, "run_times": {"this_property": ["r²SCAN+rVV10 single point with electric field gradients (18 atoms, 392 k-points, spin-polarised): 78 s on 16 vCPUs (Intel Xeon).", "r²SCAN+rVV10 single point with electric field gradients on a coarser k-mesh as a check (18 atoms, 196 k-points, spin-polarised): 2.2 min on 4 vCPUs (Intel Xeon).", "r²SCAN+rVV10 single point (18 atoms, 196 k-points, spin-polarised): 24 s on 16 vCPUs (AMD EPYC).", "Together these used 36 vCPU-minutes."]}}